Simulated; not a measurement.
{"formula": "C14H17N3O4", "space_group": "P-1", "property": "band gap", "method": {"name": "HSE06, without phonons or spin–orbit coupling, but for the values that name the coupling", "program": "dft", "known_error": ""}, "notes": ["HSE06's band edges were sought on its k-mesh, at points where the ground state's bands lie at or near their edges, and where its own levels pointed to a narrower gap. So a place that symmetry doesn't fix is usually taken from those bands, and is only rough.", "Coordinates of k are in the reciprocal axes of the conventional cell."], "structure": {"cell": {"a": 7.137, "b": 9.502, "c": 10.129, "alpha": 91.92, "beta": 98.77, "gamma": 107.67}, "sites": [["C", "2i", 0.0578, 0.1831, 0.2236], ["C", "2i", 0.0658, 0.3005, 0.1434], ["C", "2i", 0.0771, 0.9718, 0.8146], ["C", "2i", 0.1731, 0.466, 0.6983], ["C", "2i", 0.1811, 0.2129, 0.3486], ["C", "2i", 0.1931, 0.4403, 0.1921], ["C", "2i", 0.2073, 0.5972, 0.6357], ["C", "2i", 0.2548, 0.4646, 0.8321], ["C", "2i", 0.2741, 0.8716, 0.5234], ["C", "2i", 0.3061, 0.3563, 0.3875], ["C", "2i", 0.3266, 0.7299, 0.7076], ["C", "2i", 0.3774, 0.596, 0.9019], ["C", "2i", 0.4184, 0.7295, 0.8415], ["C", "2i", 0.4426, 0.1341, 0.0914], ["H", "2i", 0.0238, 0.7119, 0.9553], ["H", "2i", 0.081, 0.3626, 0.642], ["H", "2i", 0.1219, 0.8351, 0.2081], ["H", "2i", 0.1115, 0.8339, 0.5133], ["H", "2i", 0.1441, 0.596, 0.5315], ["H", "2i", 0.1785, 0.1254, 0.4145], ["H", "2i", 0.1974, 0.5343, 0.1333], ["H", "2i", 0.2002, 0.9089, 0.995], ["H", "2i", 0.2253, 0.3612, 0.8794], ["H", "2i", 0.3244, 0.7991, 0.2096], ["H", "2i", 0.3235, 0.8077, 0.4522], ["H", "2i", 0.3257, 0.9884, 0.5068], ["H", "2i", 0.4044, 0.3807, 0.4838], ["H", "2i", 0.3478, 0.2013, 0.7278], ["H", "2i", 0.4276, 0.0343, 0.144], ["H", "2i", 0.4463, 0.599, 1.0053], ["H", "2i", 0.4834, 0.6632, 0.3124], ["O", "2i", 0.0726, 0.0736, 0.7417], ["O", "2i", 0.2021, 0.8032, 0.1514], ["O", "2i", 0.3647, 0.8636, 0.6574], ["O", "2i", 0.471, 0.2286, 0.6912], ["N", "2i", 0.2037, 0.9924, 0.9323], ["N", "2i", 0.3129, 0.4693, 0.3114], ["N", "2i", 0.3328, 0.1301, 0.9767]], "relaxed_in": "r²SCAN+rVV10", "starting_structure": "a measured one from the Crystallography Open Database"}, "values": {"band_gap_eV": 3.09, "gap_type": "indirect", "valence_top_at": "zone-boundary point k = (0.5, 0, 0)", "conduction_bottom_at": "zone-boundary point k = (0, 0.5, −0.5)", "least_direct_gap_eV": 3.13, "least_direct_gap_at": "near k = (0.07, −0.3, 0.26)", "band_gap_with_spin_orbit_eV": 3.09}, "ground_state": {"method": "r²SCAN+rVV10", "program": "dft", "energy_above_hull_meV_per_atom": 213, "band_gap_eV": 2.33, "magnetic_order": "none"}, "notes_on_the_results": {"notes": ["Spin–orbit coupling doesn't change the gap in r²SCAN on this structure, and so is taken not to change HSE06's.", "The remaining notes are on the crystal's structure and ground state.", "Its volume ends 9% smaller than in the measured structure from which it began. The calculation leaves out thermal and zero-point expansion."]}, "run_times": {"this_property": ["HSE06 single point with band energies (76 atoms, 18 k-points, bands at 8 k-points): 98 s on 32 vCPUs (Intel Xeon).", "r²SCAN single point, 2 runs (76 atoms): 14 s (18 k-points) and 40 s (72 k-points) on 16 vCPUs (Intel Xeon).", "r²SCAN single point with band energies, 2 runs (76 atoms, 18 k-points): 28 s (bands at 54 k-points) and 55 s (bands at 81 k-points) on 16 vCPUs.", "r²SCAN+SOC single point with band energies (76 atoms, 18 k-points, with a search for the band edges over many further k-points): 45 s on 16 vCPUs (Intel Xeon).", "Together these used 1.7 vCPU-hours.", "Of these, the runs added for a study of the band edges with spin–orbit coupling (methods run: r²SCAN, r²SCAN+SOC) used 49 vCPU-minutes.", "A calculation may also rest on runs that weren't added for it."]}}